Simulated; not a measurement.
{"formula": "TaIrZn2", "space_group": "Pmmn", "property": "plasma frequency and Fermi velocity", "method": {"name": "r²SCAN", "program": "The DFT code and BoltzTraP2 26.3.1", "known_error": "In our tests on 28 metals, its plasma frequencies missed the measured ones by 13% in the median and were mostly too high, most of all in the magnets Fe and FeSn, at 1.7 and 2.6 times the measured."}, "notes": ["BoltzTraP2 interpolated the bands from 680 irreducible k-points. The sums over the Fermi surface are at 300 K, without spin–orbit coupling. The plasma frequency is Drude's, unscreened. All electrons are taken to have one mean free path λ, which isn't calculated. Correlations that make electrons heavier are left out."], "structure": {"origin_choice": 2, "cell": {"a": 4.253, "b": 5.362, "c": 5.355}, "sites": [["Ta", "2a", 0.25, 0.25, 0.0717], ["Ir", "2b", 0.25, 0.75, 0.1987], ["Zn", "4e", 0.25, 0.5089, 0.6291]], "relaxed_in": "r²SCAN", "starting_structure": "a calculated one from the Alexandria database"}, "values": {"plasma_frequency_eV": 3.51, "rms_fermi_velocity_1e5_m_per_s": 4.72, "resistivity_times_mean_free_path_1e-16_ohm_m2": 20.5, "lowest_plasma_frequency_eV": 3.23, "highest_plasma_frequency_eV": 3.95, "resistivity_times_mean_free_path_along_best_axis_1e-16_ohm_m2": 15.1, "resistivity_times_mean_free_path_along_worst_axis_1e-16_ohm_m2": 25.2}, "ground_state": {"method": "r²SCAN", "program": "dft", "energy_above_hull_meV_per_atom": 54, "magnetic_order": "none"}, "notes_on_the_results": {"notes": ["The plasma frequency is 3.95 eV along c, 3.31 along a and 3.23 along b, with a root mean square of 3.51. On their own k-mesh, these sums have 0.32 states per eV and atom at the Fermi level.", "The resistivity times λ is 15.1 × 10⁻¹⁶ Ω m² along c, 24.6 along a and 25.2 along b, with a harmonic mean of 20.5."]}, "run_times": {"this_property": ["r²SCAN single point with band energies (8 atoms, 360 k-points, bands at 112 k-points): 18 s on 4 vCPUs (AMD EPYC).", "r²SCAN single point with band energies, 4 runs (8 atoms, 360 k-points): from 7 s (bands at 275 k-points) to 14 s (bands at 320 k-points) on 16 vCPUs (AMD EPYC), summing to 42 s.", "BoltzTraP2, band interpolation and Boltzmann transport, 3 runs (8 atoms, 4 bands): from 5 s (112 irreducible k-points) to 7 s (680 irreducible k-points) on 4 vCPUs (AMD EPYC), summing to 19 s.", "Together these used 14 vCPU-minutes."]}}